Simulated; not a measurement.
{"fragment": "H2", "formula": "H2", "covered_by": "acac*, 3 in the cell, or 1.7 a nm²", "abbreviations": {"acac": "acetylacetonate, C5H7O2"}, "face": "Mo(110)", "about": "Part of a network of reactions for the thermal atomic layer deposition of Mo on itself. The slab was cut from the crystal at rev-vdW-DF2's lattice (a = 3.149 Å), and is 6.7 Å thick, with its lowest 50% of atoms held. In rev-vdW-DF2's tests of this slab with Cl, CO and an adatom, a finer k-mesh than the energies' moved an energy of adsorption by up to 0.03 eV (1.5%), a wider cell (where the site was the same) by 0.02 eV (0.8%), and more held layers by 0.02 eV (0.9%), where the percentages are of those energies' mean size. ", "method": "Plane-wave PAW DFT in our DFT code. rev-vdW-DF2 made the structures and vibrations, from starts that learned potentials proposed, and r²SCAN+rVV10, optB88-vdW and RPBE are single points on those structures. optB88-vdW is close kin to rev-vdW-DF2, so their agreement shows little. RPBE has no dispersion, so it binds large fragments too weakly, to the slab and to each other. A star marks what is adsorbed. Energies are electronic, with no zero-point energy unless they say so. PET-MAD ran with D3 dispersion. The slab is Mo100, with its lowest 50 atoms held, in a cell of 1.75 nm² by 25 Å, with a dipole correction. Its k-mesh is 2×2 shifted for structures and 3×3 for energies, which are extrapolated from a Gaussian smearing of 0.2 eV. Each energy had a search for lower electronic states. rev-vdW-DF2's also tested for a magnet, and the other methods have spin only where it found one. In a bond or a structure the slab's atoms are marked (s) and the layer's (l), and z is from the slab's highest atom under the layer alone. Atoms count as bonded within 1.22 times the sum of their covalent radii plus 0.1 Å, and hollows of different stacking aren't told apart. Wavenumbers are with the slab held still, so by the reduced mass the stretch of a bond to one of its atoms is too low, by up to about half where that atom is much the lighter. The layer is held still too, so the stretch of a heavy atom's bond to one of its light atoms can be several times too low. The layer's copies are spectators, and whatever the equation names is added to them. Every structure has that same count, which stay whole on the slab but are arranged anew, and its energy is taken against the layer alone, as its own search arranged it, which needn't be the lowest way. What is added can squeeze the spectators into the rest of a small cell, which can cost more than on a wide face at this coverage. Only a metal atom that is added, bare or in a complex, may bond to spectators, and not if one of its ligands is their like. Any other bond to one counts as another species, and so as another step. Whether such a layer would form, or last at a process's temperature, isn't tested here.", "the_layer_alone_in_rev-vdW-DF2": {"copies_by_their_bonds": {"C to 1 Mo (×2); C to 2 Mo; O to 2 Mo (×2)": 2, "C to 1 Mo (×3); O to 2 Mo; O to 3 Mo": 1}}, "known_errors": ["Against 9 binding energies of H, O and small molecules on Ru, Rh and Ir, derived from measurements, the mean absolute error was 0.33 eV (29% of the mean size) in rev-vdW-DF2, 0.49 (43%) in r²SCAN+rVV10, 0.33 (29%) in optB88-vdW and 0.29 (25%) in RPBE. In rev-vdW-DF2, all of them were too strong. RPBE's error is mostly that of NH₃ and two alkanes, which it binds too weakly or not at all. In rev-vdW-DF2, 7 differences between them of over 0.2 eV (0.61 on average) were 25% off, and 100% had the right sign. So rev-vdW-DF2 missed our pass mark (0.2 eV and 25%, with differences under 50% off and 85% right in sign). Trends between faces are barely tested. No measured case had a halogen, a precursor or a large ligand, or was on Mo or a compound.", "That check is of clean faces. Among spectators only two values were checked, water's binding among O on Ru and CO's barrier to burning among O on Rh (with 0.44 of a layer, against the measured 0.5), and the mean absolute error was 0.18 eV (20% of the mean size) in rev-vdW-DF2, 0.33 (37%) in r²SCAN+rVV10, 0.18 (21%) in optB88-vdW and 0.27 (30%) in RPBE. These are too few for a pass.", "A lower arrangement may exist. A fragment that is no step's reactant has seldom had such a start.", "Of 161 random states and tops on covered faces, a search twice as long from another seed found one lower by over 0.1 eV for 29 (18%), by 1.12 eV at most, and only a higher one for 25. It found one for 1 of the 2 that had none.", "In 14 random cases with no spin in the narrower cells, VASP's r²SCAN+rVV10 gave the saddles' heights over their two ends within 0.008 eV of this program's on average (1.0% of their mean size), and 0.04 eV at worst."], "search": "The learned potential PET-MAD relaxed 56 starts, and then 48 changes to the lowest. The starts brought the free molecule down onto the layer or into a hole in it, or took its poses from the clean face, so a lower form may lie behind a barrier. Some were set aside, as it broke up (5 starts). Another learned potential relaxed the lowest again. DFT relaxed 6 of the proposed structures.", "reaction": "H2(g) → H2*", "its_energy_eV": {"covered": {"rev-vdW-DF2": -0.43, "r²SCAN+rVV10": -0.54, "optB88-vdW": -0.37, "RPBE": -0.17, "range": "0.37 eV, 98% of their mean size (0.17 eV without RPBE)", "signs": "agree"}, "clean": {"rev-vdW-DF2": -0.4, "r²SCAN+rVV10": -0.49, "optB88-vdW": -0.35, "RPBE": -0.21}}, "rise_from_the_clean_face_eV": {"rev-vdW-DF2": -0.02, "r²SCAN+rVV10": -0.05, "optB88-vdW": -0.02, "RPBE": 0.04, "range": "0.09 eV, of values near zero (0.03 eV without RPBE)", "signs": "differ, but only by RPBE's"}, "entrance": "PET-MAD pressed the molecule through the layer onto the slab and lifted it off in several ways, and DFT relaxed only the highest point of the lowest one or two, with the height of its centre held and springs that keep its bonds from stretching far, which can raise it. A point whose layer then moved by over 0.8 Å is passed over, so the easiest way in may be lower. It lay 6.0 Å from the slab, and at 0.05 eV against the free molecule in rev-vdW-DF2. So no clear barrier over the gas was seen, but the potential may hide one further in. The layer moved by up to 0.8 Å in that relaxation, so a point further in may lie higher.", "in_rev-vdW-DF2": {"bonded": "H to 1 Mo (×2)", "bonded_on_the_clean_face": "H to 1 Mo (×2)", "bonds_to_the_slab_Å": {"H1–Mo(s)": [1.9], "H2–Mo(s)": [1.9]}, "own_bonds_Å": {"H1–H2": 0.88}, "bader_charge_e": -0.15, "bader_charges_e": {"H1": -0.08, "H2": -0.07}, "work_function_eV": {"the_layer_alone": 3.88, "with_it": 3.84}, "wavenumbers_cm-1": "216 332 416 858 1511 2510", "to_the_nearest_spectators_Å": ["H1–H(l) 2.55", "H1–O(l) 2.89", "H1–O(l) 5.68"], "structure_Å": "H1 0.00 0.00 1.72; H2 -0.86 0.13 1.73; Mo(s) -0.48 -0.10 -0.12; H(l) -0.72 -1.97 3.18; O(l) 0.10 2.88 1.47; O(l) 4.04 3.99 1.55"}, "notes": ["Some of the clean face's values are from a cell of another width."], "doubts": ["Some of these results are doubtful; see the notes after them."], "notes_on_the_results": {"doubts": ["On PET-MAD 17 of 40 starts of H2* on the clean face broke up, so it may split as it lands. Its state is only the lowest that stayed whole."]}, "run_times": ["a search for a fragment's layers with the learned potential PET-MAD (212 atoms): 4,289 s on 16 vCPUs (AMD EPYC).", "anneals by molecular dynamics, and relaxations with a learned potential, and not DFT (142 atoms): 137 s on one shared H100.", "relaxations with a learned potential, and not DFT, 2 runs (142 to 144 atoms): 2 s each on one shared H100.", "rev-vdW-DF2 relaxation of a slab in our DFT code, 11 runs (142 to 144 atoms): 233 to 1,780 s each on 16 vCPUs (AMD EPYC, Intel Xeon).", "a run of our DFT code that needed more memory, 3 runs (142 to 144 atoms): 266 to 859 s each on 16 vCPUs (AMD EPYC, Intel Xeon).", "rev-vdW-DF2 single point on a slab in our DFT code, with a search for lower electronic states, 3 runs (142 to 144 atoms): 374 to 578 s each on 32 vCPUs (AMD EPYC, Intel Xeon).", "a search for a fragment's poses with the learned potential PET-MAD (102 atoms): 205 s on 16 vCPUs (AMD EPYC).", "a search for a fragment's poses among spectators with the learned potential PET-MAD (144 atoms): 800 s on 16 vCPUs (Intel Xeon).", "rev-vdW-DF2 single point on a slab in our DFT code, with a search for lower electronic states, 2 runs (142 atoms): 791 to 836 s each on 16 vCPUs (AMD EPYC, Intel Xeon).", "r²SCAN+rVV10 single point on a slab in our DFT code, with a search for lower electronic states, 3 runs (142 to 144 atoms): 398 to 940 s each on 16 vCPUs (AMD EPYC, Intel Xeon).", "optB88-vdW single point on a slab in our DFT code, with a search for lower electronic states, 3 runs (142 to 144 atoms): 150 to 244 s each on 16 vCPUs (AMD EPYC, Intel Xeon).", "RPBE single point on a slab in our DFT code, with a search for lower electronic states, 3 runs (142 to 144 atoms): 122 to 248 s each on 16 vCPUs (Intel Xeon).", "rev-vdW-DF2 force constants of an adsorbate by finite differences in our DFT code (144 atoms): 376 s on 16 vCPUs (AMD EPYC).", "rev-vdW-DF2 relaxation with a molecule's height held in our DFT code, with the learned potential PET-MAD choosing the steps, 2 runs (144 atoms): 390 to 963 s each on 16 vCPUs (AMD EPYC, Intel Xeon)."]}